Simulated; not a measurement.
{"formula": "Yb2S3", "space_group": "R-3c", "property": "relaxed structure and formation energy", "method": {"name": "r²SCAN", "program": "our DFT code", "known_error": "On compounds other than oxides and halides in our tests, it missed measured formation enthalpies by 0.06 eV per atom and volumes by 1.6% on average. Its competing phases and elements may have used any of our builds. Put on one zero, their energies agreed within 0.13 meV per atom in nine of ten, but about one magnetic run in fifty ended in another state."}, "notes": ["A learned potential took the relaxation's first steps, and DFT finished it. No distortion of lower symmetry was looked for, except any that an order of spins or orbitals brings, so the crystal may be unstable against one.", "The values with spin–orbit coupling rest on a further run, with no atom moved and the spins started along c. All the others leave it out. In our tests on six compounds, our DFT code and VASP differed by 0.01 eV per atom on average in the coupling's effect on the formation energy.", "The hull is built from a list of measured and predicted phases of these elements, in the same method. Most of those were relaxed by a learned potential and then loosely by DFT, which in a few left the potential's cell as it was.", "The states at the Fermi level are averaged over about 0.1 eV.", "The formation energy is relative to fcc Yb and orthorhombic S₈.", "A real form can lie above another if it is made at high pressure or temperature. DFT can also misrank two forms, as r²SCAN puts rutile above anatase, and hcp Co above bcc.", "r²SCAN binds trivalent Yb too weakly, by about 0.6 eV for each Yb atom beyond its usual error, and divalent YbCl₂ by 0.4, in our tests against measurement. It also puts Yb's filled 4f levels too high, which narrows the gap of a compound of divalent Yb or closes it.", "r²SCAN can give a metal moments that are too large, or that the real one lacks, and can choose the wrong order."], "caution": "Some of these results are doubtful; see the notes after them.", "values": {"formation_energy_eV_per_atom": -1.992, "energy_above_hull_meV_per_atom": 96, "cohesive_energy_eV_per_atom": 4.57, "band_gap_eV": 0.0, "states_at_fermi_level_per_eV_per_atom": 0.38, "unenhanced_sommerfeld_coefficient_mJ_per_K2_per_mol_of_atoms": 0.89, "density_g_per_cm3": 6.03, "volume_Å3_per_atom": 24.37, "magnetic_order": "antiferromagnetic", "kind_of_order_is_decided_in_this_method": true, "net_moment_μB_per_formula_unit": 0.0, "formation_energy_with_spin_orbit_eV_per_atom": -2.032, "band_gap_with_spin_orbit_eV": 0.0, "states_at_fermi_level_with_spin_orbit_per_eV_per_atom": 0.47, "dimensions_of_bonding": 3, "is_polar": false, "nearest_neighbours_Å": {"Yb–S": 2.68}, "neighbours": {"Yb": "6 S (3 at 2.68 and 3 at 2.74 Å) [YbS₆ octahedron, angles 81 to 101°]", "S": "4 Yb (2 at 2.68 and 2 at 2.74 Å)"}, "shortest_distances_of_other_pairs_Å": {"Yb–Yb": 3.61}, "lowest_mixture_of_other_formulas": [{"formula": "Yb8S11", "space_group": "Cmcm", "share_of_atoms": 0.95, "formation_energy_eV_per_atom": -2.197, "structure_is_by_analogy": true}, {"formula": "S", "share_of_atoms": 0.05}], "energy_above_that_mixture_meV_per_atom": 96}, "measured": ["Measured at 293 K: a = 6.741 Å and c = 18.148 Å (Acta Crystallographica C, 1994; COD 2009444). The relaxed volume is 2.4% larger. In the measured cell, the relaxed fractional coordinates put every atom within 0.02 Å of its measured place.", "Measured on Yb2S3 (cubic): band gap 2.38 eV.", "Measured: density 6.04 g/cm³ (rhombohedral, theoretical density).", "Measured: volume 24.20 Å³/atom (diffraction).", "Measured: volume 23.80 Å³/atom (293 K, diffraction)."], "structure": {"cell": {"a": 6.807, "c": 18.219}, "sites": [["Yb", "12c", 0, 0, 0.151], ["S", "18e", 0.3028, 0, 0.25]], "relaxed_in": "r²SCAN", "before_relaxation": {"source": "a measured one from the Crystallography Open Database", "space_group": "R-3c", "cell": {"a": 6.741, "c": 18.148}, "sites": [["Yb", "12c", 0, 0, 0.1502], ["S", "18e", 0.3022, 0, 0.25]]}}, "notes_on_the_results": {"notes": ["Through its 6 S, Yb shares a face with 1 Yb, edges with 3 Yb, and corners with 9 Yb (Yb–S–Yb 120 to 133°).", "Another structure of this formula, one from the Materials Project in space group Pnma, lies 18 meV per atom below the crystal. That structure has a formation energy of −2.010 eV per atom and 21.0 Å³ per atom, and is listed with 20 atoms in its primitive cell. On its own mesh of k-points, that structure's gap is zero in r²SCAN (a full calculation may find another magnetic order, and a gap that differs by about 1 eV). The Materials Project or the COD lists a sample in that space group.", "The relaxed crystal is itself among the listed phases, one from the Materials Project, and the Materials Project or the COD lists a sample in its space group.", "A distortion to a lower symmetry strains the crystal by up to 1.1% and shifts atoms by up to 0.05 Å, which is averaged out in the structure that is given. Before that averaging, half of Yb has 6 S at 2.67 to 2.76 Å and half has 6 S at 2.68 to 2.74 Å.", "With an open 4f shell on Yb, the crystal may really have a gap: in our tests r²SCAN left none in NaYbS₂, to which HSE06 gave 2.2 eV."]}, "run_times": {"relaxation_and_ground_state": ["Our DFT code, r²SCAN single point, 7 runs (10 atoms, spin-polarised): from 25 s (4×4×4 k-mesh, light settings) to 3.1 min (162 k-points, light settings) on 4 vCPUs (AMD EPYC), summing to 7.8 min.", "Our DFT code, r²SCAN single point, 3 runs (spin-polarised): from 35 s (10 atoms, 432 k-points) to 44 s (20 atoms, 81 k-points, light settings) on 16 vCPUs (AMD EPYC), summing to 1.9 min.", "Our DFT code, r²SCAN relaxation (10 atoms, 162 k-points, spin-polarised, 7 steps): 96 s on 16 vCPUs (AMD EPYC).", "Our DFT code, r²SCAN single point, 6 runs (10 atoms, light settings): from 9 s (162 k-points) to 24 s (4×4×4 k-mesh, spin-polarised) on 4 vCPUs (AMD EPYC), summing to 1.9 min.", "Our DFT code, r²SCAN single point, 12 runs (spin-polarised): from 18 s (20 atoms, 100 k-points, light settings) to 99 s (20 atoms, 256 k-points) on 16 vCPUs (AMD EPYC), summing to 8.8 min.", "Our DFT code, r²SCAN relaxation, 7 runs (spin-polarised): from 18 s (10 atoms, 196 k-points, 5 steps) to 5.5 min (20 atoms, 256 k-points, 4 steps) on 16 vCPUs (AMD EPYC), summing to 13 min.", "Our DFT code, r²SCAN single point with band energies, 2 runs (10 atoms, 448 k-points, bands at 242 k-points, spin-polarised): 1.7 to 2.1 min each on 16 vCPUs (AMD EPYC).", "Our DFT code, r²SCAN single point with density of states (10 atoms, 100 k-points, 800-point k-mesh for the density of states, spin-polarised): 54 s on 16 vCPUs (AMD EPYC).", "Our DFT code, r²SCAN+SOC single point with density of states (10 atoms, 100 k-points, 800-point k-mesh for the density of states): 4.8 min on 16 vCPUs (AMD EPYC).", "Together these used 9.9 vCPU-hours."]}}